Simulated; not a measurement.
{"formula": "CeU2O6", "space_group": "Immm", "property": "Bader charges", "method": {"name": "r²SCAN+U (U = 1 eV on Ce and 1 eV on uranium), with Bader's analysis of the density", "program": "our DFT code", "known_error": "In our tests on over 100 crystals, our DFT code's and VASP's mean charges of an element differed by 0.01 e in the median, and by about 0.3 e at most, in perchlorates, where our DFT code's match a calculation with all the electrons."}, "notes": ["A Bader charge is not an oxidation state: in a salt it's usually smaller, and in an alloy it also counts how the atoms share the space.", "Our own script averages the atoms' charges, and gives any maximum of the density on a bond between two like atoms of a non-metal or metalloid to those atoms.", "Electrons between the atoms, as in an electride, count as an atom's unless the density has a maximum there.", "The values leave out spin–orbit coupling.", "The remaining notes are on the crystal's structure and ground state.", "The ground state's moments on uranium are the spins alone, without the orbital moments that spin–orbit coupling brings. The real moments on uranium, and their order, may be quite different, or they may vanish.", "An order of f orbitals can distort a crystal far more here than it really does.", "r²SCAN+U can choose the wrong magnetic order, or give one to a crystal that really has none."], "caution": "The crystal's structure or ground state is in some doubt; see the notes after the results.", "structure": {"cell": {"a": 3.875, "b": 5.459, "c": 11.572}, "sites": [["Ce", "2a", 0, 0, 0], ["U", "4i", 0, 0, 0.3339], ["O", "4h", 0, 0.2441, 0.5], ["O", "8l", 0, 0.2534, 0.1691]], "relaxed_in": "r²SCAN+U (U = 1 eV on Ce and 1 eV on uranium)", "starting_structure": "a calculated one from the Alexandria database"}, "values": {"mean_charges_e": {"Ce": 2.35, "U": 2.69, "O": -1.29}, "mean_basin_volumes_Å3": {"Ce": 15.4, "U": 15.8, "O": 12.5}}, "ground_state": {"method": "r²SCAN+U", "program": "our DFT code", "energy_above_hull_meV_per_atom": 13, "magnetic_order": "ferromagnetic"}, "notes_on_the_results": {"notes": ["The remaining notes are on the crystal's structure and ground state.", "An order of the f orbitals strains the crystal by up to 1.5% and shifts atoms by up to 0.04 Å, which is averaged out in the structure that is given.", "The crystal comes out as a metal with its U, which suits insulators: a U favours moments, and an order of charges or orbitals that would open a gap can be missed.", "Spin–orbit coupling takes the ground state's density of states at the Fermi level from 0.24 to 0.34 per eV per atom."]}, "run_times": {"this_property": ["Our DFT code, r²SCAN+U single point with Bader charges (9 atoms, 896 k-points, spin-polarised): 1.8 min on 16 vCPUs (AMD EPYC)."]}}